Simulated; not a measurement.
{"formula": "Au3Ge2", "space_group": "P-1", "property": "Mössbauer parameters", "of": {"nucleus": "197Au"}, "method": {"name": "r²SCAN", "program": "dft", "known_error": "Those of linear gold(I) were 11 to 38% too small, and those of square-planar gold(III) up to 1.9 mm/s off, most of all where the measured one is near zero."}, "notes": ["Spin–orbit coupling is left out, which can move the gradients at and beside Au. In our tests it moved some heavy elements' by next to nothing, and Bi's in Bi₂Se₃ by over half.", "Where the asymmetry is near 1, the signs and Vzz's axis say little."], "structure": {"cell": {"a": 5.271, "b": 5.829, "c": 6.754, "alpha": 84.06, "beta": 78.41, "gamma": 68.93}, "sites": [["Au", "2i", 0.0298, 0.3815, 0.3123], ["Au", "2i", 0.4034, 0.9828, 0.8235], ["Au", "2i", 0.4736, 0.5576, 0.2504], ["Ge", "2i", 0.0871, 0.7268, 0.0257], ["Ge", "2i", 0.2601, 0.9044, 0.4991]], "relaxed_in": "r²SCAN", "starting_structure": "a calculated one from the Alexandria database"}, "values": {"sites": {"Au1": {"isomer_shift_mm_per_s": null, "quadrupole_splitting_mm_per_s": 1.04, "Vzz_1e21_V_per_m2": 8.72, "asymmetry": 0.88, "Vzz_axis": "at 52° to its shortest bond (to Ge)"}, "Au2": {"isomer_shift_mm_per_s": null, "quadrupole_splitting_mm_per_s": -0.9, "Vzz_1e21_V_per_m2": -7.65, "asymmetry": 0.85, "Vzz_axis": "at 36° to its shortest bond (to Ge)"}, "Au3": {"isomer_shift_mm_per_s": null, "quadrupole_splitting_mm_per_s": 1.54, "Vzz_1e21_V_per_m2": 14.3, "asymmetry": 0.31, "Vzz_axis": "at 66° to its shortest bond (to Ge)"}}}, "ground_state": {"method": "r²SCAN", "program": "dft", "energy_above_hull_meV_per_atom": 115, "magnetic_order": "none"}, "notes_on_the_results": {"notes": ["The parameters are for atoms at rest. Velocities are for the γ ray of 77.3 keV. The splitting has the sign of eQVzz, for the ground level's tabulated quadrupole moment Q of +547 mb (Stone, IAEA, INDC(NDS)-0833, 2021). A site's number counts its element's sites in the structure's order.", "At Au1 the isomer shift comes out as +1.99 mm/s.", "At Au2 the isomer shift comes out as +2.30 mm/s.", "At Au3 the isomer shift comes out as +1.76 mm/s.", "By Löwdin's projections in the DFT code, Au1's d orbitals hold 9.65 electrons, and dxy + dx²−y² − (dxz + dyz)/2 − dz² is −0.07, with z along the axis of Vzz; Au2's d orbitals hold 9.61 electrons, and dxy + dx²−y² − (dxz + dyz)/2 − dz² is +0.04, with z along the axis of Vzz; Au3's d orbitals hold 9.65 electrons, and dxy + dx²−y² − (dxz + dyz)/2 − dz² is −0.04, with z along the axis of Vzz. These counts move charge from anions to cations, so they compare only between sites with like neighbours, and to about 0.03 electron. A positive imbalance makes Vzz more positive, but uneven p orbitals, which aren't counted, often outweigh it.", "The isomer shift is against a source in Pt, from the density at the nucleus by a straight line that is fitted to the measured shifts of 12 sites. It misses those by nearly a fifth of their range, so the shift isn't given as a value."]}, "run_times": {"this_property": ["r²SCAN single point with electric field gradients (10 atoms, 2,240 k-points): 1.9 min on 16 vCPUs (Intel Xeon).", "r²SCAN single point with electric field gradients on a coarser k-mesh as a check (10 atoms, 1,040 k-points): 51 s on 16 vCPUs (Intel Xeon).", "r²SCAN single point (10 atoms, 528 k-points): 58 s on 16 vCPUs (Intel Xeon).", "Together these used 60 vCPU-minutes."]}}